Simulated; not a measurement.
{"material": "amorphous AlGaO₃ on monolayer MoTe₂", "family": "amorphous insulators on monolayer channels", "design": {"channel": "MoTe2", "host": "Al", "guest": "Ga", "share": 0.5, "nitrogen": 0}, "what": "one periodic stack of amorphous AlGaO₃ and monolayer MoTe₂, with two interfaces", "formula": "Al34Ga34Mo12H8O106Te24", "method": "A stack is periodic, with one perfect trigonal prismatic sheet of 12 formula units between the two faces of a film of the insulator. The film was melted and quenched alone by the learned potential PET-MAD, with every mass set to 25 u, and four hydrogens on each face, which extra anions balance (two H₂O in an oxide). Restraints kept it within 21 Å, the anions apart, and each hydrogen on an anion near its face. That potential, with D3's dispersion, laid the sheet on the film and set the stack's height. Then r²SCAN+rVV10 relaxed its atoms for up to about eight steps at Γ, and r²SCAN at one other k-point lined up the sheet and the film's middle by the potentials at their atoms. The insulator's edges are medians over 6 cells of the glass alone, which PET-MAD quenched and r²SCAN relaxed. They are from PBE0 with 1/ε∞ of exact exchange, in one snapshot of PET-MAD's zero-point and 300 K vibrations. The sheet is cut from the 2H crystal, as r²SCAN+rVV10 relaxes that. Its edges are the free sheet's in HSE06, each moved as spin–orbit coupling moves r²SCAN's. The code is our DFT code, but for the crystal, the spin–orbit shifts and the glass's ε∞, which are VASP's.", "check_against_measurements": {"summary": "This method failed its check, against 20 barriers for holes by photoemission on MoS₂ and WS₂ of one or more layers. A change of insulator was 1.31 eV off (root mean square), where 0.5 was allowed and predicting no change gives 1.28. The values were 1.0 eV off, and the worst, one each of TiO₂ and ZnO, 2.5 eV. Three changes of channel on silica were 0.95 eV off, against 0.57. Six conduction edges by internal photoemission were from 0.4 eV too low to 1.4 eV too high. These figures are from before hydrogen was tethered to the anions in the melt. The channel's gap, which the barrier for electrons subtracts, is unchecked, as are the density, the permittivity and the bonds.", "properties": {}}, "caveats": ["The barriers rest on the dipoles of the film's faces, which the potential and the assumed amount of hydrogen set, and the standard errors leave that out. The potential feels no long-range field, and nothing keeps a film unpolarised. So a stack's barriers are for the film's middle, between faces whose own can differ by 2 eV. An insulator that is grown on a sheet may meet it quite differently, and its screening of the sheet's gap isn't included.", "A stack has a gap if r²SCAN gives it over 0.3 eV at its one k-point. The others are averaged in, and the mean is unsound if they are the majority.", "By our own rule, a cell is partly crystallised if its cations' strongest Bragg peak is over half a perfect crystal's. Glassy ones have 0.15 to 0.4 of it, and some lie between.", "The hybrid's gaps of these glasses can miss those of real films by about 2 eV either way. Silica's is 9.9 eV against a measured 8.9 (Afanas'ev and Stesmans, 2000).", "The quick quench leaves defects in some films, such as molecules of water, or silicon with under four anions."], "this_stack": {"electron_barrier_ev": 0.391, "hole_barrier_ev": 4.062, "r2scan_gap_at_one_k_point_ev": 1.409}, "mean_of_all_stacks": {"electron_barrier_ev": 0.5, "hole_barrier_ev": 3.954, "percent_with_a_gap": 100.0}, "partly_crystallised": false, "strongest_bragg_peak_of_the_cations": 0.23, "closest_pair_across_without_hydrogen": {"atoms": "Te–Ga", "angstrom": 2.86}, "hydrogens_on_no_anion": 0, "oxygens_with_two_or_more_hydrogens": 1, "quench_ps": 15.0, "structure_from_learned_potential": {"lattice_angstrom": [[12.271, 0.0, 0.0], [-6.135, 10.627, 0.0], [0.0, 0.0, 25.94]], "sites_fractional": [["Mo", 0.1661, 0.688, 0.055], ["Te", 0.8321, 0.3503, 0.9881], ["Te", 0.8336, 0.3528, 0.1272], ["Mo", 0.3336, 0.0192, 0.0572], ["Te", 0.9977, 0.6853, 0.9868], ["Te", 0.0004, 0.686, 0.1255], ["Mo", 0.1664, 0.1854, 0.0585], ["Te", 0.8312, 0.8525, 0.9886], ["Te", 0.8338, 0.8518, 0.1268], ["Mo", 0.3325, 0.5183, 0.0577], ["Te", 0.0011, 0.1851, 0.9888], ["Te", 0.9999, 0.187, 0.1278], ["Mo", 0.5001, 0.8511, 0.0582], ["Te", 0.1668, 0.5178, 0.9872], ["Te", 0.1645, 0.5237, 0.1239], ["Mo", 0.5005, 0.352, 0.0576], ["Te", 0.1669, 0.0199, 0.9883], ["Te", 0.1656, 0.0173, 0.1269], ["Mo", 0.6656, 0.6847, 0.0581], ["Te", 0.3325, 0.3511, 0.9887], ["Te", 0.3345, 0.3525, 0.1266], ["Mo", 0.8337, 0.0196, 0.0586], ["Te", 0.4981, 0.6829, 0.9889], ["Te", 0.4989, 0.6844, 0.1279], ["Mo", 0.6667, 0.1861, 0.0585], ["Te", 0.3367, 0.8539, 0.9873], ["Te", 0.3319, 0.8515, 0.1261], ["Mo", 0.8329, 0.5181, 0.057], ["Te", 0.5008, 0.1857, 0.9884], ["Te", 0.4988, 0.1847, 0.127], ["Mo", 0.9992, 0.8523, 0.0568], ["Te", 0.6657, 0.5186, 0.9883], ["Te", 0.6674, 0.5181, 0.1271], ["Mo", 0.9988, 0.3518, 0.0572], ["Te", 0.6668, 0.0197, 0.9902], ["Te", 0.6665, 0.0185, 0.128], ["Ga", 0.7644, 0.2581, 0.5879], ["O", 0.4861, 0.1656, 0.2508], ["O", 0.3928, 0.2512, 0.7272], ["O", 0.0006, 0.1807, 0.5123], ["O", 0.0822, 0.0134, 0.4529], ["Ga", 0.3255, 0.8213, 0.596], ["O", 0.6471, 0.1109, 0.349], ["Al", 0.8544, 0.3407, 0.4235], ["O", 0.3719, 0.6585, 0.8253], ["O", 0.5477, 0.1177, 0.4774], ["O", 0.2535, 0.1283, 0.6406], ["O", 0.2726, 0.2364, 0.5094], ["O", 0.3681, 0.4539, 0.5668], ["O", 0.8933, 0.0301, 0.3559], ["O", 0.0662, 0.3791, 0.6087], ["Al", 0.2875, 0.3151, 0.7384], ["O", 0.3973, 0.4574, 0.4537], ["Al", 0.4171, 0.3506, 0.414], ["Ga", 0.6214, 0.0894, 0.4206], ["O", 0.8037, 0.7983, 0.5186], ["O", 0.5004, 0.4677, 0.2574], ["O", 0.2001, 0.5197, 0.3957], ["Al", 0.0129, 0.5819, 0.7243], ["O", 0.7519, 0.8227, 0.6435], ["O", 0.1431, 0.219, 0.5938], ["O", 0.5878, 0.4618, 0.4164], ["Al", 0.2276, 0.8573, 0.5017], ["Ga", 0.2238, 0.2428, 0.3227], ["O", 0.6922, 0.4258, 0.6822], ["O", 0.9402, 0.0236, 0.8195], ["O", 0.5899, 0.8528, 0.8945], ["Ga", 0.6467, 0.5963, 0.7864], ["O", 0.8618, 0.9899, 0.4516], ["O", 0.2525, 0.344, 0.6724], ["O", 0.3735, 0.364, 0.8023], ["Al", 0.3904, 0.8776, 0.7153], ["O", 0.7267, 0.3859, 0.594], ["Ga", 0.8477, 0.2741, 0.7217], ["Al", 0.683, 0.4422, 0.3624], ["O", 0.1351, 0.565, 0.7551], ["O", 0.6707, 0.8663, 0.7896], ["Ga", 0.6707, 0.428, 0.4724], ["O", 0.0331, 0.7863, 0.5022], ["O", 0.3826, 0.197, 0.4262], ["Al", 0.817, 0.5463, 0.6354], ["O", 0.7244, 0.3641, 0.417], ["O", 0.0026, 0.5044, 0.5506], ["O", 0.1298, 0.5439, 0.3008], ["O", 0.7918, 0.1104, 0.2609], ["Ga", 0.5216, 0.7829, 0.3887], ["Ga", 0.3338, 0.4288, 0.242], ["O", 0.0224, 0.3316, 0.7056], ["O", 0.2975, 0.4808, 0.7526], ["Al", 0.2728, 0.5964, 0.3354], ["O", 0.2699, 0.4403, 0.8815], ["Al", 0.1805, 0.8731, 0.7555], ["O", 0.5381, 0.5997, 0.8366], ["Al", 0.368, 0.497, 0.8284], ["Al", 0.5618, 0.124, 0.7911], ["O", 0.0568, 0.3396, 0.817], ["O", 0.5701, 0.3111, 0.3285], ["O", 0.271, 0.6467, 0.6056], ["O", 0.4844, 0.6213, 0.6472], ["O", 0.3903, 0.7272, 0.724], ["O", 0.5249, 0.7281, 0.5426], ["Ga", 0.0804, 0.049, 0.6253], ["O", 0.1748, 0.8067, 0.576], ["Al", 0.7841, 0.8898, 0.3981], ["O", 0.5005, 0.6219, 0.3803], ["Al", 0.0392, 0.8242, 0.5808], ["Al", 0.0808, 0.2726, 0.652], ["O", 0.0379, 0.7358, 0.7356], ["O", 0.6296, 0.0511, 0.8276], ["O", 0.507, 0.9133, 0.423], ["Ga", 0.9344, 0.1787, 0.8222], ["O", 0.6937, 0.9868, 0.6922], ["O", 0.8297, 0.14, 0.7643], ["Ga", 0.4125, 0.1642, 0.4951], ["Al", 0.6734, 0.0016, 0.7613], ["O", 0.1318, 0.9714, 0.7766], ["Ga", 0.021, 0.3402, 0.5398], ["O", 0.6168, 0.0986, 0.5844], ["O", 0.5762, 0.6178, 0.7264], ["O", 0.0393, 0.8847, 0.6472], ["O", 0.1166, 0.2555, 0.4153], ["O", 0.9038, 0.9244, 0.7305], ["O", 0.441, 0.9008, 0.6483], ["O", 0.1183, 0.3122, 0.3108], ["O", 0.636, 0.7694, 0.4445], ["O", 0.193, 0.4141, 0.2147], ["O", 0.2915, 0.9491, 0.7049], ["Ga", 0.7608, 0.0454, 0.3243], ["Ga", 0.0268, 0.0872, 0.4027], ["Al", 0.7684, 0.647, 0.5429], ["Ga", 0.5498, 0.0029, 0.526], ["Ga", 0.3574, 0.1126, 0.6854], ["O", 0.2873, 0.0205, 0.5175], ["O", 0.7979, 0.728, 0.802], ["Al", 0.8205, 0.9637, 0.6747], ["O", 0.9297, 0.7935, 0.2893], ["Al", 0.8396, 0.1061, 0.4907], ["O", 0.767, 0.8827, 0.2461], ["O", 0.8367, 0.1478, 0.8801], ["Al", 0.0883, 0.4022, 0.2615], ["O", 0.9795, 0.4718, 0.4528], ["Ga", 0.9388, 0.7962, 0.7012], ["O", 0.6822, 0.2453, 0.7555], ["Al", 0.6586, 0.664, 0.6589], ["Ga", 0.8358, 0.6919, 0.3403], ["O", 0.9674, 0.0965, 0.6559], ["Al", 0.4676, 0.2987, 0.7898], ["Ga", 0.9471, 0.4682, 0.3136], ["O", 0.2823, 0.8199, 0.777], ["O", 0.0441, 0.9719, 0.5602], ["Ga", 0.2787, 0.3865, 0.5038], ["O", 0.383, 0.0268, 0.3522], ["O", 0.1625, 0.092, 0.357], ["O", 0.8163, 0.5616, 0.4965], ["Ga", 0.47, 0.3011, 0.2675], ["O", 0.2416, 0.8985, 0.4275], ["Ga", 0.5241, 0.452, 0.559], ["O", 0.794, 0.1763, 0.4379], ["Ga", 0.0911, 0.5442, 0.61], ["Ga", 0.9413, 0.8567, 0.4711], ["O", 0.1327, 0.205, 0.7534], ["Al", 0.4966, 0.533, 0.3239], ["Ga", 0.5283, 0.1412, 0.3156], ["O", 0.6884, 0.9774, 0.5128], ["Al", 0.1203, 0.4091, 0.7585], ["Ga", 0.3598, 0.8859, 0.3888], ["O", 0.3651, 0.7538, 0.3557], ["O", 0.4651, 0.3346, 0.6138], ["Al", 0.5905, 0.316, 0.6377], ["O", 0.627, 0.435, 0.7857], ["Ga", 0.988, 0.6062, 0.502], ["O", 0.2955, 0.2576, 0.2589], ["Al", 0.1476, 0.5453, 0.4567], ["O", 0.6679, 0.8833, 0.3536], ["Al", 0.5549, 0.5922, 0.443], ["Al", 0.0534, 0.0503, 0.7698], ["Ga", 0.545, 0.7551, 0.8384], ["O", 0.9837, 0.5623, 0.6564], ["O", 0.7713, 0.2197, 0.6576], ["O", 0.3654, 0.5515, 0.297], ["O", 0.5183, 0.1615, 0.6622], ["O", 0.8821, 0.4456, 0.747], ["O", 0.9317, 0.3502, 0.3645], ["Al", 0.4291, 0.6089, 0.7104], ["Al", 0.285, 0.6805, 0.778], ["O", 0.5362, 0.3273, 0.5146], ["O", 0.6664, 0.5723, 0.3327], ["O", 0.9334, 0.3732, 0.2569], ["Ga", 0.6021, 0.0597, 0.6557], ["O", 0.4659, 0.1713, 0.8163], ["Al", 0.301, 0.2877, 0.6182], ["Al", 0.8202, 0.8754, 0.793], ["O", 0.5275, 0.0011, 0.744], ["O", 0.3799, 0.3706, 0.3513], ["Al", 0.6661, 0.8206, 0.5114], ["O", 0.6638, 0.5732, 0.6002], ["O", 0.8582, 0.792, 0.4003], ["O", 0.8468, 0.2448, 0.5328], ["O", 0.8978, 0.672, 0.5858], ["O", 0.1689, 0.4456, 0.501], ["O", 0.3889, 0.8725, 0.5305], ["O", 0.6156, 0.5692, 0.5047], ["Ga", 0.0828, 0.3527, 0.3755], ["O", 0.8005, 0.6514, 0.6838], ["Ga", 0.1093, 0.1127, 0.5179], ["Ga", 0.4092, 0.6227, 0.5869], ["O", 0.1711, 0.6885, 0.4798], ["O", 0.8528, 0.5367, 0.3398], ["Ga", 0.2597, 0.0461, 0.397], ["Al", 0.7217, 0.4005, 0.7452], ["H", 0.8311, 0.2026, 0.2605], ["H", 0.801, 0.9711, 0.238], ["H", 0.8367, 0.8748, 0.2594], ["H", 0.9232, 0.7446, 0.2591], ["H", 0.1826, 0.3949, 0.8709], ["H", 0.7042, 0.0983, 0.8506], ["H", 0.8239, 0.0709, 0.8957], ["H", 0.5902, 0.9281, 0.8829]]}, "structure_after_r2scan": {"lattice_angstrom": [[12.271, 0.0, 0.0], [-6.135, 10.627, 0.0], [0.0, 0.0, 25.94]], "sites_fractional": [["Mo", 0.1728, 0.7445, 0.0611], ["Te", 0.8424, 0.4129, 0.993], ["Te", 0.8416, 0.4139, 0.1291], ["Mo", 0.3427, 0.0849, 0.0617], ["Te", 0.0103, 0.7478, 0.9908], ["Te", 0.0088, 0.7467, 0.1309], ["Mo", 0.1718, 0.241, 0.0624], ["Te", 0.8426, 0.9128, 0.9929], ["Te", 0.8422, 0.9145, 0.1266], ["Mo", 0.3394, 0.5826, 0.0631], ["Te", 0.0117, 0.248, 0.9915], ["Te", 0.0057, 0.2442, 0.1307], ["Mo", 0.5113, 0.9126, 0.0619], ["Te", 0.1761, 0.5801, 0.9914], ["Te", 0.1732, 0.5818, 0.1318], ["Mo", 0.5186, 0.4155, 0.0609], ["Te", 0.1771, 0.0815, 0.9911], ["Te", 0.176, 0.0789, 0.1325], ["Mo", 0.6705, 0.7412, 0.0607], ["Te", 0.3436, 0.4133, 0.9948], ["Te", 0.3481, 0.4135, 0.1271], ["Mo", 0.8406, 0.084, 0.06], ["Te", 0.5029, 0.7418, 0.9928], ["Te", 0.5091, 0.7465, 0.1321], ["Mo", 0.6717, 0.243, 0.0612], ["Te", 0.343, 0.9145, 0.9934], ["Te", 0.3422, 0.9142, 0.1299], ["Mo", 0.8424, 0.5842, 0.0604], ["Te", 0.5095, 0.247, 0.9908], ["Te", 0.5106, 0.2488, 0.1315], ["Mo", 0.0149, 0.9147, 0.061], ["Te", 0.6768, 0.5812, 0.9896], ["Te", 0.6791, 0.5821, 0.1314], ["Mo", 0.0127, 0.4139, 0.0615], ["Te", 0.6719, 0.0783, 0.9913], ["Te", 0.6755, 0.0804, 0.1314], ["Ga", 0.7623, 0.2485, 0.5872], ["O", 0.4733, 0.1546, 0.2485], ["O", 0.3934, 0.2407, 0.7269], ["O", 0.9915, 0.1612, 0.5147], ["O", 0.0713, 0.9945, 0.4527], ["Ga", 0.3252, 0.8107, 0.5949], ["O", 0.6313, 0.1152, 0.3486], ["Al", 0.8472, 0.3314, 0.423], ["O", 0.3809, 0.6587, 0.8253], ["O", 0.5446, 0.1036, 0.4764], ["O", 0.2535, 0.119, 0.6411], ["O", 0.2623, 0.2231, 0.504], ["O", 0.3652, 0.4412, 0.5669], ["O", 0.9016, 0.9815, 0.3515], ["O", 0.065, 0.3677, 0.6084], ["Al", 0.2895, 0.3057, 0.7387], ["O", 0.3924, 0.4478, 0.4546], ["Al", 0.4083, 0.3372, 0.415], ["Ga", 0.6181, 0.0828, 0.4163], ["O", 0.8036, 0.7881, 0.5176], ["O", 0.4954, 0.4609, 0.257], ["O", 0.1936, 0.5058, 0.3951], ["Al", 0.0143, 0.5717, 0.725], ["O", 0.7519, 0.8117, 0.6434], ["O", 0.1452, 0.2106, 0.5941], ["O", 0.579, 0.45, 0.4162], ["Al", 0.2278, 0.8462, 0.5008], ["Ga", 0.221, 0.2362, 0.3201], ["O", 0.6935, 0.4146, 0.6824], ["O", 0.9406, 0.0133, 0.8182], ["O", 0.636, 0.846, 0.8922], ["Ga", 0.6479, 0.5853, 0.7858], ["O", 0.8549, 0.9855, 0.4461], ["O", 0.2544, 0.3369, 0.6731], ["O", 0.3765, 0.3558, 0.8014], ["Al", 0.3897, 0.8666, 0.7139], ["O", 0.7254, 0.377, 0.5937], ["Ga", 0.8488, 0.2628, 0.7211], ["Al", 0.6711, 0.4279, 0.3615], ["O", 0.1364, 0.556, 0.7563], ["O", 0.6708, 0.8531, 0.7849], ["Ga", 0.6656, 0.4209, 0.472], ["O", 0.033, 0.7727, 0.5026], ["O", 0.3843, 0.1855, 0.4253], ["Al", 0.8189, 0.5356, 0.6358], ["O", 0.7187, 0.3574, 0.4167], ["O", 0.9974, 0.4926, 0.5517], ["O", 0.1198, 0.531, 0.3014], ["O", 0.7944, 0.0911, 0.2589], ["Ga", 0.5182, 0.7736, 0.3842], ["Ga", 0.3306, 0.4256, 0.2366], ["O", 0.0244, 0.3234, 0.7054], ["O", 0.2986, 0.4737, 0.7535], ["Al", 0.2646, 0.5839, 0.3344], ["O", 0.2646, 0.4343, 0.877], ["Al", 0.181, 0.8634, 0.7545], ["O", 0.5402, 0.5911, 0.8349], ["Al", 0.3707, 0.4899, 0.8273], ["Al", 0.5608, 0.1109, 0.7904], ["O", 0.0508, 0.3266, 0.8167], ["O", 0.5557, 0.3034, 0.326], ["O", 0.2695, 0.6351, 0.6047], ["O", 0.4839, 0.6123, 0.6468], ["O", 0.3886, 0.7163, 0.7229], ["O", 0.5233, 0.7144, 0.5415], ["Ga", 0.0813, 0.0392, 0.6251], ["O", 0.1744, 0.7961, 0.5761], ["Al", 0.7778, 0.8674, 0.3991], ["O", 0.4931, 0.611, 0.3801], ["Al", 0.0387, 0.8133, 0.5814], ["Al", 0.0817, 0.2631, 0.6519], ["O", 0.0381, 0.7253, 0.7356], ["O", 0.6245, 0.0312, 0.8246], ["O", 0.5067, 0.9039, 0.4189], ["Ga", 0.9302, 0.1653, 0.8223], ["O", 0.6944, 0.978, 0.6898], ["O", 0.8292, 0.1274, 0.7629], ["Ga", 0.4153, 0.1486, 0.4933], ["Al", 0.6723, 0.9897, 0.7592], ["O", 0.1334, 0.9631, 0.7749], ["Ga", 0.0166, 0.3236, 0.5402], ["O", 0.6154, 0.0883, 0.5834], ["O", 0.5755, 0.6038, 0.7253], ["O", 0.0392, 0.874, 0.6476], ["O", 0.0904, 0.2365, 0.4166], ["O", 0.9055, 0.9156, 0.7296], ["O", 0.4404, 0.8896, 0.6469], ["O", 0.1087, 0.2982, 0.3099], ["O", 0.6354, 0.7578, 0.4438], ["O", 0.1872, 0.416, 0.214], ["O", 0.2903, 0.9372, 0.7031], ["Ga", 0.7893, 0.9848, 0.3055], ["Ga", 0.0202, 0.0708, 0.4019], ["Al", 0.7664, 0.6367, 0.5434], ["Ga", 0.5498, 0.9916, 0.5248], ["Ga", 0.3579, 0.1018, 0.685], ["O", 0.286, 0.0096, 0.5176], ["O", 0.8009, 0.7179, 0.7987], ["Al", 0.8212, 0.9538, 0.6738], ["O", 0.9219, 0.7769, 0.2895], ["Al", 0.8352, 0.0956, 0.4881], ["O", 0.7836, 0.8624, 0.2566], ["O", 0.8269, 0.1309, 0.878], ["Al", 0.0792, 0.3909, 0.2606], ["O", 0.9742, 0.4618, 0.4529], ["Ga", 0.9378, 0.7854, 0.7017], ["O", 0.6828, 0.2335, 0.7557], ["Al", 0.6581, 0.6527, 0.6587], ["Ga", 0.8291, 0.6731, 0.3415], ["O", 0.968, 0.0873, 0.6555], ["Al", 0.4685, 0.2879, 0.7897], ["Ga", 0.9367, 0.4537, 0.3124], ["O", 0.2834, 0.8113, 0.7761], ["O", 0.045, 0.9606, 0.5606], ["Ga", 0.2728, 0.3745, 0.5042], ["O", 0.365, 0.0083, 0.3474], ["O", 0.1658, 0.0917, 0.3588], ["O", 0.8136, 0.5517, 0.497], ["Ga", 0.4635, 0.2941, 0.2625], ["O", 0.2432, 0.8903, 0.4278], ["Ga", 0.5218, 0.4408, 0.5584], ["O", 0.7873, 0.1689, 0.4382], ["Ga", 0.0899, 0.5324, 0.6096], ["Ga", 0.939, 0.8343, 0.4697], ["O", 0.1345, 0.1964, 0.7531], ["Al", 0.4864, 0.52, 0.3232], ["Ga", 0.5147, 0.1325, 0.3135], ["O", 0.6873, 0.9653, 0.5126], ["Al", 0.1197, 0.3991, 0.7594], ["Ga", 0.3575, 0.8766, 0.3859], ["O", 0.3592, 0.7423, 0.3536], ["O", 0.4649, 0.3257, 0.6142], ["Al", 0.5905, 0.3073, 0.6376], ["O", 0.6282, 0.4238, 0.7855], ["Ga", 0.9848, 0.5928, 0.5024], ["O", 0.2894, 0.2533, 0.2562], ["Al", 0.1424, 0.5323, 0.4559], ["O", 0.6698, 0.8643, 0.351], ["Al", 0.549, 0.5812, 0.4422], ["Al", 0.054, 0.0414, 0.769], ["Ga", 0.5526, 0.7496, 0.8383], ["O", 0.9845, 0.5524, 0.6569], ["O", 0.7716, 0.2114, 0.6568], ["O", 0.3579, 0.5405, 0.2964], ["O", 0.5181, 0.1518, 0.6609], ["O", 0.8831, 0.4349, 0.7468], ["O", 0.9249, 0.3424, 0.3646], ["Al", 0.4299, 0.5994, 0.7103], ["Al", 0.2877, 0.6728, 0.7786], ["O", 0.5314, 0.3152, 0.514], ["O", 0.6587, 0.5624, 0.3333], ["O", 0.9224, 0.3569, 0.2571], ["Ga", 0.6014, 0.0497, 0.6549], ["O", 0.4644, 0.1583, 0.8151], ["Al", 0.3015, 0.279, 0.6192], ["Al", 0.8205, 0.8653, 0.7924], ["O", 0.5281, 0.9925, 0.7406], ["O", 0.37, 0.3609, 0.3529], ["Al", 0.6648, 0.8091, 0.5104], ["O", 0.6607, 0.5634, 0.5996], ["O", 0.8495, 0.7653, 0.4037], ["O", 0.8439, 0.2348, 0.5321], ["O", 0.8962, 0.6617, 0.5861], ["O", 0.1616, 0.4316, 0.5009], ["O", 0.3882, 0.8608, 0.5293], ["O", 0.6135, 0.5575, 0.504], ["Ga", 0.0728, 0.3395, 0.3742], ["O", 0.8004, 0.6405, 0.6831], ["Ga", 0.1031, 0.0967, 0.5161], ["Ga", 0.408, 0.6115, 0.5866], ["O", 0.1698, 0.6762, 0.4799], ["O", 0.8428, 0.5224, 0.3391], ["Ga", 0.2603, 0.0365, 0.3945], ["Al", 0.7225, 0.3884, 0.7453], ["H", 0.8226, 0.1788, 0.2674], ["H", 0.8022, 0.8943, 0.2212], ["H", 0.844, 0.8312, 0.2662], ["H", 0.9356, 0.7321, 0.2619], ["H", 0.1771, 0.388, 0.8663], ["H", 0.6968, 0.0728, 0.8494], ["H", 0.8269, 0.0659, 0.8991], ["H", 0.6201, 0.9156, 0.8945]]}, "definitions": "The barrier for holes is the channel's valence edge less the insulator's, and that for electrons is the insulator's conduction edge less the channel's. By our own rule, the glass's valence edge passes over one filled level for every 20 anions, which in oxides usually puts it 0.2 to 0.7 eV under the highest, and with nitrogen can put it further. Its conduction edge passes over up to as many empty levels that are spread over fewer than ten atoms.", "run_times": ["r²SCAN and HSE06 on the channel in our DFT code, 2 runs (3 to 12 atoms): 17 to 235 s each on 16 vCPUs (AMD EPYC, Intel Xeon).", "melt, quench and vibrations of the glass with PET-MAD, 6 runs (125 atoms): 2,563 to 3,198 s each on 4 vCPUs (AMD EPYC).", "r²SCAN relaxation of the glass in our DFT code, 6 runs (125 atoms): 83 to 258 s each on 16 vCPUs (AMD EPYC).", "levels of the glass in our DFT code, once with HSE06 and twice with dielectric-dependent PBE0, 6 runs (125 atoms): 264 to 330 s each on 16 vCPUs (AMD EPYC).", "melt and quench of the film with PET-MAD, 16 runs (182 atoms): 2,465 to 5,825 s each on 4 vCPUs (AMD EPYC).", "relaxation of the sheet on the film with PET-MAD and D3, 16 runs (218 atoms): 410 to 1,453 s each on 4 vCPUs (AMD EPYC).", "r²SCAN+rVV10 relaxation of the stack in our DFT code, 16 runs (218 atoms): 96 to 310 s each on 16 vCPUs (AMD EPYC, Intel Xeon)."]}